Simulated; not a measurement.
{"material": "amorphous Hf₀.₇Sn₀.₃O₂ on 4H-SiC", "family": "amorphous insulators on GaN and silicon carbide", "design": {"channel": "4H-SiC", "host": "Hf", "guest": "Sn", "share": 0.3, "nitrogen": 0}, "what": "one periodic stack of amorphous Hf₀.₇Sn₀.₃O₂ and 4H-SiC(0001), with two interfaces", "formula": "Hf23Sn10C120H24O78Si120", "method": "Quenched from the melt with the learned potential PET-MAD, and partly relaxed in r²SCAN with the channel's inner planes held. The barriers use this stack's line-up, HSE06 edges for the channel, and dielectric-dependent PBE0 edges for the vibrating glass. The channel is two mirrored halves, whose backs are capped with hydrogen and face each other across a gap.", "check_against_measurements": {"summary": "Barriers for holes were compared with 18 photoemission values from three groups, mostly of simple oxides on GaN. A change of insulator within one group's values was 0.63 eV off, against 1.03 eV for predicting no change, but among the metal oxides alone it was hardly better than predicting no change. Barriers for electrons failed the same check (1.6 eV off, no better than no change), and oxynitrides, the interface's own dipole and the other properties are unchecked.", "properties": {"barrier for holes": {"bar": "missed, with an error in a change of 0.63 eV, where 0.5 was allowed and predicting no change gives 1.03", "least_change_taken_as_resolved": "0.65 eV"}}, "failed": {"barrier for electrons": "an error in a change of 1.63 eV, against a bar of 0.50 and 1.60 for predicting no change"}}, "known_limit": "Against 12 measured cases on GaN and SiC, ten of this method's conduction edges were within about 0.8 eV, as often high as low. MgO's was about 3 eV too low, and that of an oxide of Al and Ti 1.5 eV too high. So a change in the barrier for electrons between insulators was no better than predicting none.", "caveats": ["By our own rule, a cell is partly crystallised if its cations' strongest Bragg peak is over half a perfect crystal's. Glassy ones have 0.15 to 0.4 of it, and some lie between.", "The hybrid's gaps of these glasses can miss those of real films by about 2 eV either way. Silica's is 9.9 eV against a measured 8.9 (Afanas'ev and Stesmans, 2000), and MgO's barriers on GaN are 2.3 eV for holes and 0.1 for electrons, against a measured 1.2 and 2.8 (Supardan and colleagues, 2019)."], "against_photoemission": "This very pair wasn't compared. In the check's HfO₂ on 4H-SiC, the insulator's conduction edge over the channel's valence edge is 0.23 eV above one group's measured value, and the barrier for holes is 0.57 eV above one group's measured value. This design may miss by another amount.", "quench_ps": 13.8, "partly_crystallised": false, "strongest_bragg_peak_of_the_cations": 0.362, "barriers_ev": {"electrons": -0.123, "holes": 1.954}, "r2scan_gap_at_one_k_point_ev": 2.261, "largest_force_left_ev_angstrom": 0.2, "structure_from_learned_potential": {"lattice_angstrom": [[9.228, 5.328, 0.0], [-9.228, 5.328, 0.0], [0.0, 0.0, 43.776]], "sites_fractional": [["Si", 0.9997, 0.4989, 0.6254], ["Si", 0.1641, 0.8386, 0.6268], ["Si", 0.9923, 0.9987, 0.6266], ["Si", 0.1621, 0.3345, 0.6267], ["Si", 0.3298, 0.6687, 0.6245], ["Si", 0.3345, 0.168, 0.6276], ["Si", 0.4914, 0.4966, 0.6243], ["Si", 0.662, 0.8329, 0.6259], ["Si", 0.495, 0.9986, 0.6273], ["Si", 0.6645, 0.3364, 0.6264], ["Si", 0.8321, 0.6666, 0.6255], ["Si", 0.829, 0.164, 0.6273], ["C", 0.1632, 0.67, 0.612], ["C", 0.331, 0.0013, 0.612], ["C", 0.1647, 0.1663, 0.6137], ["C", 0.3276, 0.5002, 0.6107], ["C", 0.4977, 0.8348, 0.6113], ["C", 0.4975, 0.3328, 0.6114], ["C", 0.6635, 0.6653, 0.6123], ["C", 0.8288, 0.9992, 0.6114], ["C", 0.6633, 0.1672, 0.6132], ["C", 0.8325, 0.5004, 0.6118], ["C", 0.9969, 0.8345, 0.6119], ["C", 0.9957, 0.3309, 0.6117], ["Si", 0.166, 0.6676, 0.5686], ["Si", 0.333, 0.0003, 0.5689], ["Si", 0.1665, 0.1665, 0.5694], ["Si", 0.332, 0.4998, 0.5681], ["Si", 0.4999, 0.834, 0.5685], ["Si", 0.4994, 0.3327, 0.5685], ["Si", 0.6663, 0.6666, 0.5687], ["Si", 0.8326, 0.0, 0.5686], ["Si", 0.666, 0.1666, 0.5693], ["Si", 0.8331, 0.4999, 0.5685], ["Si", 0.9997, 0.8337, 0.5686], ["Si", 0.9991, 0.3325, 0.5687], ["C", 0.1667, 0.5, 0.5542], ["C", 0.3333, 0.8333, 0.5542], ["C", 0.1667, 1.0, 0.5542], ["C", 0.3333, 0.3333, 0.5542], ["C", 0.5, 0.6667, 0.5542], ["C", 0.5, 0.1667, 0.5542], ["C", 0.6667, 0.5, 0.5542], ["C", 0.8333, 0.8333, 0.5542], ["C", 0.6667, 1.0, 0.5542], ["C", 0.8333, 0.3333, 0.5542], ["C", 0.0, 0.6667, 0.5542], ["C", 0.0, 0.1667, 0.5542], ["Si", 0.1667, 0.5, 0.511], ["Si", 0.3333, 0.8333, 0.511], ["Si", 0.1667, 1.0, 0.511], ["Si", 0.3333, 0.3333, 0.511], ["Si", 0.5, 0.6667, 0.511], ["Si", 0.5, 0.1667, 0.511], ["Si", 0.6667, 0.5, 0.511], ["Si", 0.8333, 0.8333, 0.511], ["Si", 0.6667, 1.0, 0.511], ["Si", 0.8333, 0.3333, 0.511], ["Si", 0.0, 0.6667, 0.511], ["Si", 0.0, 0.1667, 0.511], ["C", 0.1667, 0.6667, 0.4966], ["C", 0.3333, 0.0, 0.4966], ["C", 0.1667, 0.1667, 0.4966], ["C", 0.3333, 0.5, 0.4966], ["C", 0.5, 0.8333, 0.4966], ["C", 0.5, 0.3333, 0.4966], ["C", 0.6667, 0.6667, 0.4966], ["C", 0.8333, 0.0, 0.4966], ["C", 0.6667, 0.1667, 0.4966], ["C", 0.8333, 0.5, 0.4966], ["C", 0.0, 0.8333, 0.4966], ["C", 0.0, 0.3333, 0.4966], ["Si", 0.1667, 0.6667, 0.4534], ["Si", 0.3333, 0.0, 0.4534], ["Si", 0.1667, 0.1667, 0.4534], ["Si", 0.3333, 0.5, 0.4534], ["Si", 0.5, 0.8333, 0.4534], ["Si", 0.5, 0.3333, 0.4534], ["Si", 0.6667, 0.6667, 0.4534], ["Si", 0.8333, 0.0, 0.4534], ["Si", 0.6667, 0.1667, 0.4534], ["Si", 0.8333, 0.5, 0.4534], ["Si", 0.0, 0.8333, 0.4534], ["Si", 0.0, 0.3333, 0.4534], ["C", 1.0, 0.5, 0.4392], ["C", 0.1667, 0.8333, 0.4392], ["C", 0.0, 0.0, 0.4392], ["C", 0.1667, 0.3333, 0.4392], ["C", 0.3333, 0.6667, 0.4392], ["C", 0.3333, 0.1667, 0.4392], ["C", 0.5, 0.5, 0.4392], ["C", 0.6667, 0.8333, 0.4392], ["C", 0.5, 1.0, 0.4392], ["C", 0.6667, 0.3333, 0.4392], ["C", 0.8333, 0.6667, 0.4392], ["C", 0.8333, 0.1667, 0.4392], ["Si", 1.0, 0.5, 0.3959], ["Si", 0.1667, 0.8333, 0.3959], ["Si", 0.0, 0.0, 0.3959], ["Si", 0.1667, 0.3333, 0.3959], ["Si", 0.3333, 0.6667, 0.3959], ["Si", 0.3333, 0.1667, 0.3959], ["Si", 0.5, 0.5, 0.3959], ["Si", 0.6667, 0.8333, 0.3959], ["Si", 0.5, 1.0, 0.3959], ["Si", 0.6667, 0.3333, 0.3959], ["Si", 0.8333, 0.6667, 0.3959], ["Si", 0.8333, 0.1667, 0.3959], ["C", 0.1667, 0.6667, 0.3815], ["C", 0.3333, 0.0, 0.3815], ["C", 0.1667, 0.1667, 0.3815], ["C", 0.3333, 0.5, 0.3815], ["C", 0.5, 0.8333, 0.3815], ["C", 0.5, 0.3333, 0.3815], ["C", 0.6667, 0.6667, 0.3815], ["C", 0.8333, 0.0, 0.3815], ["C", 0.6667, 0.1667, 0.3815], ["C", 0.8333, 0.5, 0.3815], ["C", 0.0, 0.8333, 0.3815], ["C", 0.0, 0.3333, 0.3815], ["H", 0.1667, 0.6667, 0.3571], ["H", 0.3333, 0.0, 0.3571], ["H", 0.1667, 0.1667, 0.3571], ["H", 0.3333, 0.5, 0.3571], ["H", 0.5, 0.8333, 0.3571], ["H", 0.5, 0.3333, 0.3571], ["H", 0.6667, 0.6667, 0.3571], ["H", 0.8333, 0.0, 0.3571], ["H", 0.6667, 0.1667, 0.3571], ["H", 0.8333, 0.5, 0.3571], ["H", 0.0, 0.8333, 0.3571], ["H", 0.0, 0.3333, 0.3571], ["Si", 0.0051, 0.5038, 0.0004], ["Si", 0.1725, 0.8378, 0.0001], ["Si", 0.0036, 0.0016, 0.0012], ["Si", 0.1714, 0.3356, 0.9995], ["Si", 0.3392, 0.6726, 0.9986], ["Si", 0.3322, 0.1682, 0.9995], ["Si", 0.5034, 0.5031, 0.9998], ["Si", 0.6721, 0.8382, 0.9983], ["Si", 0.5025, 0.0042, 0.9988], ["Si", 0.6736, 0.3384, 0.9991], ["Si", 0.836, 0.6682, 0.0009], ["Si", 0.8398, 0.1685, 0.9982], ["C", 0.1727, 0.671, 0.0138], ["C", 0.3365, 0.0035, 0.0142], ["C", 0.1679, 0.1688, 0.0152], ["C", 0.3377, 0.5047, 0.0136], ["C", 0.5053, 0.8377, 0.0134], ["C", 0.5037, 0.3359, 0.0132], ["C", 0.6692, 0.6703, 0.0138], ["C", 0.8357, 0.002, 0.0137], ["C", 0.6719, 0.1698, 0.0127], ["C", 0.8371, 0.5029, 0.015], ["C", 0.0039, 0.8341, 0.0145], ["C", 0.0033, 0.3348, 0.0138], ["Si", 0.1681, 0.6675, 0.0573], ["Si", 0.3338, 0.0005, 0.0573], ["Si", 0.1668, 0.1671, 0.0577], ["Si", 0.3341, 0.501, 0.0571], ["Si", 0.501, 0.834, 0.0569], ["Si", 0.5007, 0.3338, 0.057], ["Si", 0.6667, 0.6674, 0.0573], ["Si", 0.8332, 0.0005, 0.0572], ["Si", 0.6678, 0.1673, 0.0567], ["Si", 0.8337, 0.5002, 0.0577], ["Si", 0.001, 0.8333, 0.0576], ["Si", 0.0002, 0.333, 0.0571], ["C", 0.1667, 0.5, 0.0718], ["C", 0.3333, 0.8333, 0.0718], ["C", 0.1667, 1.0, 0.0718], ["C", 0.3333, 0.3333, 0.0718], ["C", 0.5, 0.6667, 0.0718], ["C", 0.5, 0.1667, 0.0718], ["C", 0.6667, 0.5, 0.0718], ["C", 0.8333, 0.8333, 0.0718], ["C", 0.6667, 1.0, 0.0718], ["C", 0.8333, 0.3333, 0.0718], ["C", 0.0, 0.6667, 0.0718], ["C", 0.0, 0.1667, 0.0718], ["Si", 0.1667, 0.5, 0.115], ["Si", 0.3333, 0.8333, 0.115], ["Si", 0.1667, 1.0, 0.115], ["Si", 0.3333, 0.3333, 0.115], ["Si", 0.5, 0.6667, 0.115], ["Si", 0.5, 0.1667, 0.115], ["Si", 0.6667, 0.5, 0.115], ["Si", 0.8333, 0.8333, 0.115], ["Si", 0.6667, 1.0, 0.115], ["Si", 0.8333, 0.3333, 0.115], ["Si", 0.0, 0.6667, 0.115], ["Si", 0.0, 0.1667, 0.115], ["C", 0.1667, 0.6667, 0.1294], ["C", 0.3333, 0.0, 0.1294], ["C", 0.1667, 0.1667, 0.1294], ["C", 0.3333, 0.5, 0.1294], ["C", 0.5, 0.8333, 0.1294], ["C", 0.5, 0.3333, 0.1294], ["C", 0.6667, 0.6667, 0.1294], ["C", 0.8333, 0.0, 0.1294], ["C", 0.6667, 0.1667, 0.1294], ["C", 0.8333, 0.5, 0.1294], ["C", 0.0, 0.8333, 0.1294], ["C", 0.0, 0.3333, 0.1294], ["Si", 0.1667, 0.6667, 0.1726], ["Si", 0.3333, 0.0, 0.1726], ["Si", 0.1667, 0.1667, 0.1726], ["Si", 0.3333, 0.5, 0.1726], ["Si", 0.5, 0.8333, 0.1726], ["Si", 0.5, 0.3333, 0.1726], ["Si", 0.6667, 0.6667, 0.1726], ["Si", 0.8333, 0.0, 0.1726], ["Si", 0.6667, 0.1667, 0.1726], ["Si", 0.8333, 0.5, 0.1726], ["Si", 0.0, 0.8333, 0.1726], ["Si", 0.0, 0.3333, 0.1726], ["C", 1.0, 0.5, 0.1868], ["C", 0.1667, 0.8333, 0.1868], ["C", 0.0, 0.0, 0.1868], ["C", 0.1667, 0.3333, 0.1868], ["C", 0.3333, 0.6667, 0.1868], ["C", 0.3333, 0.1667, 0.1868], ["C", 0.5, 0.5, 0.1868], ["C", 0.6667, 0.8333, 0.1868], ["C", 0.5, 1.0, 0.1868], ["C", 0.6667, 0.3333, 0.1868], ["C", 0.8333, 0.6667, 0.1868], ["C", 0.8333, 0.1667, 0.1868], ["Si", 1.0, 0.5, 0.2301], ["Si", 0.1667, 0.8333, 0.2301], ["Si", 0.0, 0.0, 0.2301], ["Si", 0.1667, 0.3333, 0.2301], ["Si", 0.3333, 0.6667, 0.2301], ["Si", 0.3333, 0.1667, 0.2301], ["Si", 0.5, 0.5, 0.2301], ["Si", 0.6667, 0.8333, 0.2301], ["Si", 0.5, 1.0, 0.2301], ["Si", 0.6667, 0.3333, 0.2301], ["Si", 0.8333, 0.6667, 0.2301], ["Si", 0.8333, 0.1667, 0.2301], ["C", 0.1667, 0.6667, 0.2445], ["C", 0.3333, 0.0, 0.2445], ["C", 0.1667, 0.1667, 0.2445], ["C", 0.3333, 0.5, 0.2445], ["C", 0.5, 0.8333, 0.2445], ["C", 0.5, 0.3333, 0.2445], ["C", 0.6667, 0.6667, 0.2445], ["C", 0.8333, 0.0, 0.2445], ["C", 0.6667, 0.1667, 0.2445], ["C", 0.8333, 0.5, 0.2445], ["C", 0.0, 0.8333, 0.2445], ["C", 0.0, 0.3333, 0.2445], ["H", 0.1667, 0.6667, 0.2689], ["H", 0.3333, 0.0, 0.2689], ["H", 0.1667, 0.1667, 0.2689], ["H", 0.3333, 0.5, 0.2689], ["H", 0.5, 0.8333, 0.2689], ["H", 0.5, 0.3333, 0.2689], ["H", 0.6667, 0.6667, 0.2689], ["H", 0.8333, 0.0, 0.2689], ["H", 0.6667, 0.1667, 0.2689], ["H", 0.8333, 0.5, 0.2689], ["H", 0.0, 0.8333, 0.2689], ["H", 0.0, 0.3333, 0.2689], ["O", 0.1863, 0.3389, 0.9628], ["O", 0.6893, 0.0102, 0.7816], ["O", 0.6683, 0.3597, 0.664], ["O", 0.4903, 0.1753, 0.7194], ["Sn", 0.8843, 0.992, 0.9302], ["O", 0.4672, 0.4827, 0.6612], ["O", 0.112, 0.3084, 0.767], ["O", 0.0935, 0.2975, 0.8538], ["Hf", 0.6683, 0.4919, 0.9289], ["Sn", 0.9848, 0.8463, 0.6927], ["Sn", 0.0028, 0.7459, 0.9334], ["O", 0.6341, 0.4993, 0.8243], ["O", 0.8316, 0.1355, 0.8302], ["Hf", 0.4576, 0.3524, 0.7997], ["Hf", 0.2968, 0.5137, 0.7719], ["O", 0.6593, 0.6671, 0.9096], ["O", 0.7758, 0.7201, 0.7805], ["O", 0.9052, 0.3758, 0.7175], ["Sn", 0.4968, 0.6704, 0.9335], ["O", 0.2986, 0.2906, 0.7188], ["O", 0.9033, 0.6791, 0.8375], ["O", 0.6785, 0.8409, 0.9596], ["O", 0.4879, 0.3098, 0.9194], ["O", 0.0981, 0.8617, 0.783], ["Hf", 0.702, 0.2755, 0.7423], ["O", 0.4362, 0.994, 0.7855], ["O", 0.0954, 0.1439, 0.9122], ["O", 0.2855, 0.1672, 0.7808], ["O", 0.9657, 0.4747, 0.8411], ["O", 0.4041, 0.0441, 0.898], ["O", 0.3168, 0.1692, 0.9631], ["O", 0.5719, 0.8155, 0.7175], ["Hf", 0.2928, 0.2922, 0.9309], ["O", 0.8251, 0.1481, 0.6644], ["O", 0.3289, 0.2796, 0.8735], ["O", 0.6767, 0.0813, 0.7258], ["O", 0.4778, 0.9898, 0.6644], ["O", 0.5099, 0.5099, 0.9612], ["O", 0.6948, 0.3559, 0.9618], ["Hf", 0.5097, 0.9062, 0.753], ["O", 0.1545, 0.986, 0.719], ["O", 0.973, 0.0239, 0.7773], ["Hf", 0.6231, 0.1195, 0.812], ["Hf", 0.275, 0.9988, 0.8102], ["O", 0.3224, 0.8561, 0.7288], ["O", 0.3573, 0.1743, 0.6652], ["O", 0.8023, 0.0316, 0.8931], ["Sn", 0.4462, 0.6409, 0.6893], ["O", 0.8244, 0.8461, 0.7178], ["O", 0.9161, 0.5657, 0.774], ["O", 0.5478, 0.9768, 0.8456], ["Sn", 0.1185, 0.1361, 0.8677], ["O", 0.7054, 0.2876, 0.8419], ["O", 0.334, 0.4461, 0.8144], ["Hf", 0.92, 0.8515, 0.809], ["O", 0.0058, 0.506, 0.9637], ["O", 0.1607, 0.7615, 0.9049], ["O", 0.5602, 0.5661, 0.7104], ["Hf", 0.3155, 0.4791, 0.8616], ["O", 0.9998, 0.9868, 0.9643], ["Hf", 0.8113, 0.4734, 0.8116], ["Sn", 0.9136, 0.1672, 0.7877], ["O", 0.9827, 0.148, 0.7173], ["O", 0.4822, 0.482, 0.7648], ["O", 0.7203, 0.2491, 0.8987], ["O", 0.9944, 0.6815, 0.714], ["O", 0.3226, 0.6715, 0.6616], ["O", 0.352, 0.4918, 0.9095], ["Hf", 0.3637, 0.8947, 0.9268], ["O", 0.1023, 0.0115, 0.8342], ["O", 0.7864, 0.8514, 0.8431], ["O", 0.8469, 0.6672, 0.6638], ["O", 0.651, 0.8285, 0.6634], ["O", 0.4904, 0.0015, 0.9619], ["Hf", 0.6301, 0.8825, 0.8677], ["O", 0.2222, 0.8355, 0.8372], ["O", 0.9645, 0.9822, 0.6639], ["O", 0.2442, 0.6107, 0.8619], ["Hf", 0.5305, 0.235, 0.8781], ["O", 0.2617, 0.5266, 0.72], ["Sn", 0.854, 0.5018, 0.6894], ["O", 0.5255, 0.6587, 0.858], ["Hf", 0.8847, 0.2857, 0.8652], ["O", 0.8508, 0.1681, 0.9597], ["O", 0.83, 0.6659, 0.9633], ["O", 0.6147, 0.3081, 0.7823], ["Hf", 0.8708, 0.3491, 0.9339], ["O", 0.3522, 0.6894, 0.9607], ["Hf", 0.7054, 0.6384, 0.8611], ["Sn", 0.1458, 0.1408, 0.7459], ["O", 0.178, 0.8405, 0.9617], ["O", 0.4876, 0.7202, 0.7698], ["Hf", 0.0982, 0.7112, 0.7561], ["O", 0.6618, 0.458, 0.8816], ["O", 0.0014, 0.4916, 0.663], ["O", 0.4392, 0.1742, 0.8317], ["O", 0.0049, 0.3728, 0.9024], ["Hf", 0.4823, 0.3493, 0.698], ["Hf", 0.1041, 0.6727, 0.862], ["Hf", 0.7717, 0.9929, 0.6974], ["O", 0.1619, 0.3411, 0.6637], ["Hf", 0.3448, 0.9983, 0.6958], ["O", 0.6942, 0.4379, 0.7205], ["Hf", 0.6404, 0.6886, 0.748], ["Sn", 0.0769, 0.3567, 0.7023], ["O", 0.163, 0.8623, 0.6647], ["O", 0.8766, 0.5453, 0.9161], ["O", 0.2047, 0.6306, 0.7767], ["O", 0.8229, 0.2891, 0.7826], ["O", 0.9388, 0.8563, 0.9072], ["O", 0.4942, 0.8255, 0.9065]]}, "structure_after_r2scan": {"lattice_angstrom": [[9.228, 5.328, 0.0], [-9.228, 5.328, 0.0], [0.0, 0.0, 43.776]], "sites_fractional": [["Si", 0.0005, 0.4971, 0.6254], ["Si", 0.1652, 0.8374, 0.6267], ["Si", 0.993, 0.9974, 0.6267], ["Si", 0.1632, 0.3327, 0.6264], ["Si", 0.3306, 0.6673, 0.6247], ["Si", 0.3355, 0.1668, 0.6276], ["Si", 0.4926, 0.4956, 0.6242], ["Si", 0.6629, 0.8313, 0.6256], ["Si", 0.4962, 0.9971, 0.6271], ["Si", 0.6654, 0.3354, 0.6265], ["Si", 0.8331, 0.6653, 0.6256], ["Si", 0.8302, 0.1628, 0.6274], ["C", 0.1638, 0.6686, 0.6122], ["C", 0.3321, 0.0001, 0.612], ["C", 0.1653, 0.1646, 0.6137], ["C", 0.3286, 0.4992, 0.6107], ["C", 0.4984, 0.8333, 0.6113], ["C", 0.4984, 0.332, 0.6115], ["C", 0.6646, 0.6639, 0.6123], ["C", 0.8297, 0.9983, 0.6116], ["C", 0.6644, 0.1663, 0.6135], ["C", 0.8335, 0.4993, 0.6118], ["C", 0.9976, 0.8335, 0.612], ["C", 0.9966, 0.3296, 0.6118], ["Si", 0.1662, 0.6674, 0.5687], ["Si", 0.3331, 0.0001, 0.5689], ["Si", 0.1665, 0.166, 0.5694], ["Si", 0.3321, 0.4996, 0.5682], ["Si", 0.4999, 0.8337, 0.5685], ["Si", 0.4996, 0.3325, 0.5685], ["Si", 0.6665, 0.6663, 0.5687], ["Si", 0.8327, 0.9999, 0.5686], ["Si", 0.6663, 0.1665, 0.5693], ["Si", 0.8333, 0.4997, 0.5685], ["Si", 0.9998, 0.8335, 0.5687], ["Si", 0.9991, 0.3322, 0.5687], ["C", 0.1667, 0.5, 0.5542], ["C", 0.3333, 0.8333, 0.5542], ["C", 0.1667, 1.0, 0.5542], ["C", 0.3333, 0.3333, 0.5542], ["C", 0.5, 0.6667, 0.5542], ["C", 0.5, 0.1667, 0.5542], ["C", 0.6667, 0.5, 0.5542], ["C", 0.8333, 0.8333, 0.5542], ["C", 0.6667, 1.0, 0.5542], ["C", 0.8333, 0.3333, 0.5542], ["C", 0.0, 0.6667, 0.5542], ["C", 0.0, 0.1667, 0.5542], ["Si", 0.1667, 0.5, 0.511], ["Si", 0.3333, 0.8333, 0.511], ["Si", 0.1667, 1.0, 0.511], ["Si", 0.3333, 0.3333, 0.511], ["Si", 0.5, 0.6667, 0.511], ["Si", 0.5, 0.1667, 0.511], ["Si", 0.6667, 0.5, 0.511], ["Si", 0.8333, 0.8333, 0.511], ["Si", 0.6667, 1.0, 0.511], ["Si", 0.8333, 0.3333, 0.511], ["Si", 0.0, 0.6667, 0.511], ["Si", 0.0, 0.1667, 0.511], ["C", 0.1667, 0.6667, 0.4966], ["C", 0.3333, 0.0, 0.4966], ["C", 0.1667, 0.1667, 0.4966], ["C", 0.3333, 0.5, 0.4966], ["C", 0.5, 0.8333, 0.4966], ["C", 0.5, 0.3333, 0.4966], ["C", 0.6667, 0.6667, 0.4966], ["C", 0.8333, 0.0, 0.4966], ["C", 0.6667, 0.1667, 0.4966], ["C", 0.8333, 0.5, 0.4966], ["C", 0.0, 0.8333, 0.4966], ["C", 0.0, 0.3333, 0.4966], ["Si", 0.1667, 0.6667, 0.4534], ["Si", 0.3333, 0.0, 0.4534], ["Si", 0.1667, 0.1667, 0.4534], ["Si", 0.3333, 0.5, 0.4534], ["Si", 0.5, 0.8333, 0.4534], ["Si", 0.5, 0.3333, 0.4534], ["Si", 0.6667, 0.6667, 0.4534], ["Si", 0.8333, 0.0, 0.4534], ["Si", 0.6667, 0.1667, 0.4534], ["Si", 0.8333, 0.5, 0.4534], ["Si", 0.0, 0.8333, 0.4534], ["Si", 0.0, 0.3333, 0.4534], ["C", 1.0, 0.5, 0.4392], ["C", 0.1667, 0.8333, 0.4392], ["C", 0.0, 0.0, 0.4392], ["C", 0.1667, 0.3333, 0.4392], ["C", 0.3333, 0.6667, 0.4392], ["C", 0.3333, 0.1667, 0.4392], ["C", 0.5, 0.5, 0.4392], ["C", 0.6667, 0.8333, 0.4392], ["C", 0.5, 1.0, 0.4392], ["C", 0.6667, 0.3333, 0.4392], ["C", 0.8333, 0.6667, 0.4392], ["C", 0.8333, 0.1667, 0.4392], ["Si", 1.0, 0.5, 0.3959], ["Si", 0.1667, 0.8333, 0.3959], ["Si", 0.0, 0.0, 0.3959], ["Si", 0.1667, 0.3333, 0.3959], ["Si", 0.3333, 0.6667, 0.3959], ["Si", 0.3333, 0.1667, 0.3959], ["Si", 0.5, 0.5, 0.3959], ["Si", 0.6667, 0.8333, 0.3959], ["Si", 0.5, 1.0, 0.3959], ["Si", 0.6667, 0.3333, 0.3959], ["Si", 0.8333, 0.6667, 0.3959], ["Si", 0.8333, 0.1667, 0.3959], ["C", 0.1667, 0.6667, 0.3815], ["C", 0.3333, 0.0, 0.3815], ["C", 0.1667, 0.1667, 0.3815], ["C", 0.3333, 0.5, 0.3815], ["C", 0.5, 0.8333, 0.3815], ["C", 0.5, 0.3333, 0.3815], ["C", 0.6667, 0.6667, 0.3815], ["C", 0.8333, 0.0, 0.3815], ["C", 0.6667, 0.1667, 0.3815], ["C", 0.8333, 0.5, 0.3815], ["C", 0.0, 0.8333, 0.3815], ["C", 0.0, 0.3333, 0.3815], ["H", 0.1667, 0.6667, 0.3571], ["H", 0.3333, 0.0, 0.3571], ["H", 0.1667, 0.1667, 0.3571], ["H", 0.3333, 0.5, 0.3571], ["H", 0.5, 0.8333, 0.3571], ["H", 0.5, 0.3333, 0.3571], ["H", 0.6667, 0.6667, 0.3571], ["H", 0.8333, 0.0, 0.3571], ["H", 0.6667, 0.1667, 0.3571], ["H", 0.8333, 0.5, 0.3571], ["H", 0.0, 0.8333, 0.3571], ["H", 0.0, 0.3333, 0.3571], ["Si", 0.0028, 0.5014, 0.0003], ["Si", 0.1717, 0.8359, 0.0001], ["Si", 0.9993, 0.9995, 0.9995], ["Si", 0.1684, 0.3324, 0.9997], ["Si", 0.3365, 0.6685, 0.9992], ["Si", 0.3311, 0.1645, 0.0006], ["Si", 0.5013, 0.4989, 0.0004], ["Si", 0.6682, 0.8332, 0.9994], ["Si", 0.5011, 0.001, 0.9993], ["Si", 0.6699, 0.3337, 0.9997], ["Si", 0.8347, 0.6662, 0.0008], ["Si", 0.8348, 0.1666, 0.9998], ["C", 0.1701, 0.6681, 0.0138], ["C", 0.3353, 0.0004, 0.0145], ["C", 0.165, 0.1652, 0.0148], ["C", 0.3356, 0.5014, 0.0137], ["C", 0.5025, 0.8342, 0.0137], ["C", 0.5016, 0.3329, 0.0137], ["C", 0.6677, 0.6664, 0.0141], ["C", 0.8331, 0.9989, 0.0139], ["C", 0.6676, 0.1668, 0.0138], ["C", 0.8352, 0.5004, 0.0147], ["C", 0.0024, 0.8335, 0.0137], ["C", 0.0022, 0.3342, 0.014], ["Si", 0.1675, 0.6668, 0.0573], ["Si", 0.3335, 0.9998, 0.0575], ["Si", 0.1657, 0.166, 0.0574], ["Si", 0.3337, 0.5004, 0.0572], ["Si", 0.5006, 0.8336, 0.0571], ["Si", 0.5004, 0.3333, 0.0573], ["Si", 0.6666, 0.6665, 0.0575], ["Si", 0.833, 0.9997, 0.0572], ["Si", 0.6665, 0.1666, 0.0571], ["Si", 0.8335, 0.4998, 0.0576], ["Si", 0.0007, 0.8335, 0.0573], ["Si", 0.0004, 0.3334, 0.0572], ["C", 0.1667, 0.5, 0.0718], ["C", 0.3333, 0.8333, 0.0718], ["C", 0.1667, 1.0, 0.0718], ["C", 0.3333, 0.3333, 0.0718], ["C", 0.5, 0.6667, 0.0718], ["C", 0.5, 0.1667, 0.0718], ["C", 0.6667, 0.5, 0.0718], ["C", 0.8333, 0.8333, 0.0718], ["C", 0.6667, 1.0, 0.0718], ["C", 0.8333, 0.3333, 0.0718], ["C", 0.0, 0.6667, 0.0718], ["C", 0.0, 0.1667, 0.0718], ["Si", 0.1667, 0.5, 0.115], ["Si", 0.3333, 0.8333, 0.115], ["Si", 0.1667, 1.0, 0.115], ["Si", 0.3333, 0.3333, 0.115], ["Si", 0.5, 0.6667, 0.115], ["Si", 0.5, 0.1667, 0.115], ["Si", 0.6667, 0.5, 0.115], ["Si", 0.8333, 0.8333, 0.115], ["Si", 0.6667, 1.0, 0.115], ["Si", 0.8333, 0.3333, 0.115], ["Si", 0.0, 0.6667, 0.115], ["Si", 0.0, 0.1667, 0.115], ["C", 0.1667, 0.6667, 0.1294], ["C", 0.3333, 0.0, 0.1294], ["C", 0.1667, 0.1667, 0.1294], ["C", 0.3333, 0.5, 0.1294], ["C", 0.5, 0.8333, 0.1294], ["C", 0.5, 0.3333, 0.1294], ["C", 0.6667, 0.6667, 0.1294], ["C", 0.8333, 0.0, 0.1294], ["C", 0.6667, 0.1667, 0.1294], ["C", 0.8333, 0.5, 0.1294], ["C", 0.0, 0.8333, 0.1294], ["C", 0.0, 0.3333, 0.1294], ["Si", 0.1667, 0.6667, 0.1726], ["Si", 0.3333, 0.0, 0.1726], ["Si", 0.1667, 0.1667, 0.1726], ["Si", 0.3333, 0.5, 0.1726], ["Si", 0.5, 0.8333, 0.1726], ["Si", 0.5, 0.3333, 0.1726], ["Si", 0.6667, 0.6667, 0.1726], ["Si", 0.8333, 0.0, 0.1726], ["Si", 0.6667, 0.1667, 0.1726], ["Si", 0.8333, 0.5, 0.1726], ["Si", 0.0, 0.8333, 0.1726], ["Si", 0.0, 0.3333, 0.1726], ["C", 1.0, 0.5, 0.1868], ["C", 0.1667, 0.8333, 0.1868], ["C", 0.0, 0.0, 0.1868], ["C", 0.1667, 0.3333, 0.1868], ["C", 0.3333, 0.6667, 0.1868], ["C", 0.3333, 0.1667, 0.1868], ["C", 0.5, 0.5, 0.1868], ["C", 0.6667, 0.8333, 0.1868], ["C", 0.5, 1.0, 0.1868], ["C", 0.6667, 0.3333, 0.1868], ["C", 0.8333, 0.6667, 0.1868], ["C", 0.8333, 0.1667, 0.1868], ["Si", 1.0, 0.5, 0.2301], ["Si", 0.1667, 0.8333, 0.2301], ["Si", 0.0, 0.0, 0.2301], ["Si", 0.1667, 0.3333, 0.2301], ["Si", 0.3333, 0.6667, 0.2301], ["Si", 0.3333, 0.1667, 0.2301], ["Si", 0.5, 0.5, 0.2301], ["Si", 0.6667, 0.8333, 0.2301], ["Si", 0.5, 1.0, 0.2301], ["Si", 0.6667, 0.3333, 0.2301], ["Si", 0.8333, 0.6667, 0.2301], ["Si", 0.8333, 0.1667, 0.2301], ["C", 0.1667, 0.6667, 0.2445], ["C", 0.3333, 0.0, 0.2445], ["C", 0.1667, 0.1667, 0.2445], ["C", 0.3333, 0.5, 0.2445], ["C", 0.5, 0.8333, 0.2445], ["C", 0.5, 0.3333, 0.2445], ["C", 0.6667, 0.6667, 0.2445], ["C", 0.8333, 0.0, 0.2445], ["C", 0.6667, 0.1667, 0.2445], ["C", 0.8333, 0.5, 0.2445], ["C", 0.0, 0.8333, 0.2445], ["C", 0.0, 0.3333, 0.2445], ["H", 0.1667, 0.6667, 0.2689], ["H", 0.3333, 0.0, 0.2689], ["H", 0.1667, 0.1667, 0.2689], ["H", 0.3333, 0.5, 0.2689], ["H", 0.5, 0.8333, 0.2689], ["H", 0.5, 0.3333, 0.2689], ["H", 0.6667, 0.6667, 0.2689], ["H", 0.8333, 0.0, 0.2689], ["H", 0.6667, 0.1667, 0.2689], ["H", 0.8333, 0.5, 0.2689], ["H", 0.0, 0.8333, 0.2689], ["H", 0.0, 0.3333, 0.2689], ["O", 0.1804, 0.3325, 0.9628], ["O", 0.6973, 0.9934, 0.7826], ["O", 0.6698, 0.3584, 0.6642], ["O", 0.4948, 0.1739, 0.719], ["Sn", 0.8476, 0.8799, 0.9305], ["O", 0.4692, 0.4818, 0.6613], ["O", 0.119, 0.3019, 0.768], ["O", 0.1132, 0.3026, 0.8554], ["Hf", 0.6576, 0.474, 0.9295], ["Sn", 0.9897, 0.8439, 0.6924], ["Sn", 0.0106, 0.6868, 0.9363], ["O", 0.648, 0.4977, 0.8253], ["O", 0.8581, 0.1406, 0.8292], ["Hf", 0.4614, 0.3471, 0.8038], ["Hf", 0.3085, 0.5076, 0.7702], ["O", 0.6686, 0.6723, 0.9128], ["O", 0.7916, 0.7016, 0.78], ["O", 0.904, 0.3699, 0.717], ["Sn", 0.4825, 0.6525, 0.9338], ["O", 0.3044, 0.2894, 0.7194], ["O", 0.9187, 0.6761, 0.8367], ["O", 0.6669, 0.8207, 0.961], ["O", 0.4768, 0.2972, 0.9166], ["O", 0.1091, 0.8498, 0.7822], ["Hf", 0.7011, 0.272, 0.7421], ["O", 0.4513, 0.9916, 0.7844], ["O", 0.1368, 0.118, 0.9069], ["O", 0.2941, 0.1653, 0.7818], ["O", 0.982, 0.4769, 0.8401], ["O", 0.4075, 0.0358, 0.8966], ["O", 0.3194, 0.1608, 0.9641], ["O", 0.5758, 0.8111, 0.7164], ["Hf", 0.2831, 0.2731, 0.9331], ["O", 0.8292, 0.1474, 0.6648], ["O", 0.3665, 0.2942, 0.8579], ["O", 0.6814, 0.0759, 0.7271], ["O", 0.4814, 0.9872, 0.6644], ["O", 0.5054, 0.4995, 0.9615], ["O", 0.6851, 0.3458, 0.962], ["Hf", 0.5185, 0.8965, 0.7529], ["O", 0.1595, 0.9843, 0.7187], ["O", 0.9804, 0.0139, 0.776], ["Hf", 0.6345, 0.1136, 0.8121], ["Hf", 0.2866, 0.9916, 0.8079], ["O", 0.3303, 0.8545, 0.7286], ["O", 0.3594, 0.1724, 0.6652], ["O", 0.8026, 0.9831, 0.8987], ["Sn", 0.4491, 0.6385, 0.6888], ["O", 0.8284, 0.84, 0.7177], ["O", 0.9355, 0.5514, 0.7728], ["O", 0.5755, 0.9826, 0.8475], ["Sn", 0.1547, 0.1462, 0.8635], ["O", 0.7226, 0.289, 0.8409], ["O", 0.3434, 0.4549, 0.8129], ["Hf", 0.9297, 0.8459, 0.8082], ["O", 0.0016, 0.5083, 0.9627], ["O", 0.1716, 0.7299, 0.9064], ["O", 0.5546, 0.5582, 0.711], ["Hf", 0.3321, 0.4842, 0.8597], ["O", 0.9917, 0.9936, 0.9622], ["Hf", 0.8212, 0.4699, 0.8099], ["Sn", 0.9162, 0.1555, 0.7851], ["O", 0.9863, 0.1471, 0.718], ["O", 0.4929, 0.4716, 0.7665], ["O", 0.7211, 0.2265, 0.8966], ["O", 0.9989, 0.6782, 0.7136], ["O", 0.3242, 0.6695, 0.6619], ["O", 0.3542, 0.4745, 0.9082], ["Hf", 0.3679, 0.8912, 0.9268], ["O", 0.114, 0.0069, 0.8319], ["O", 0.7969, 0.8438, 0.8423], ["O", 0.8497, 0.6652, 0.664], ["O", 0.6533, 0.8254, 0.6632], ["O", 0.4907, 0.9954, 0.9622], ["Hf", 0.6412, 0.8717, 0.8695], ["O", 0.2395, 0.8437, 0.8386], ["O", 0.9654, 0.9797, 0.6643], ["O", 0.262, 0.617, 0.859], ["Hf", 0.5397, 0.2253, 0.8762], ["O", 0.2595, 0.5204, 0.7188], ["Sn", 0.8556, 0.4993, 0.6893], ["O", 0.544, 0.6522, 0.8595], ["Hf", 0.9045, 0.2901, 0.8633], ["O", 0.8374, 0.1718, 0.9629], ["O", 0.8338, 0.6661, 0.9626], ["O", 0.6241, 0.3119, 0.783], ["Hf", 0.8575, 0.3199, 0.9329], ["O", 0.346, 0.679, 0.9611], ["Hf", 0.7274, 0.6347, 0.8614], ["Sn", 0.1549, 0.1392, 0.746], ["O", 0.1797, 0.8345, 0.9617], ["O", 0.5035, 0.7116, 0.7688], ["Hf", 0.112, 0.7043, 0.7545], ["O", 0.6622, 0.4506, 0.8823], ["O", 0.0012, 0.4871, 0.6631], ["O", 0.4591, 0.1564, 0.8302], ["O", 0.0055, 0.3579, 0.9033], ["Hf", 0.4855, 0.3467, 0.6975], ["Hf", 0.1194, 0.6745, 0.8613], ["Hf", 0.7752, 0.988, 0.697], ["O", 0.1628, 0.3349, 0.6635], ["Hf", 0.3491, 0.9948, 0.6955], ["O", 0.6986, 0.4404, 0.721], ["Hf", 0.6513, 0.6741, 0.7484], ["Sn", 0.0737, 0.3513, 0.7008], ["O", 0.1659, 0.8613, 0.6647], ["O", 0.8585, 0.5083, 0.9166], ["O", 0.2301, 0.6377, 0.7757], ["O", 0.8208, 0.2737, 0.7816], ["O", 0.9507, 0.7978, 0.9069], ["O", 0.491, 0.812, 0.9069]]}, "definitions": "The barrier for holes is the channel's valence edge less the insulator's, and that for electrons is the insulator's conduction edge less the channel's. By our own rule, the glass's valence edge passes over one filled level for every 20 anions, which in oxides usually puts it 0.2 to 0.7 eV under the highest, and with nitrogen can put it further. Its conduction edge passes over up to as many empty levels that are spread over fewer than ten atoms.", "run_times": ["r²SCAN and HSE06 on the channel's crystal (8 atoms): 8 s on 16 vCPUs (Intel Xeon).", "melt, quench and vibrations of the glass with PET-MAD, 6 runs (102 atoms): 1,607 to 2,035 s each on 4 vCPUs (AMD EPYC).", "r²SCAN relaxation of the glass in the DFT code, 6 runs (102 atoms): 215 to 489 s each on 16 vCPUs (AMD EPYC, Intel Xeon).", "levels of the glass in the DFT code, once with HSE06 and twice with dielectric-dependent PBE0, 6 runs (102 atoms): 404 to 1,233 s each on 16 vCPUs (AMD EPYC, Intel Xeon).", "melt and quench of the insulator on the channel with PET-MAD, 10 runs (279 atoms): 1,294 to 2,071 s each on 16 vCPUs (AMD EPYC).", "r²SCAN relaxation of the stack in the DFT code, 10 runs (375 atoms): 292 to 770 s each on 16 vCPUs (AMD EPYC, Intel Xeon)."]}